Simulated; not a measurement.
{"formula": "Zn2SiO4", "space_group": "Pnma", "property": "lattice thermal conductivity", "of": {"temperature_K": 600}, "method": {"name": "the phonons' Boltzmann equation with three-phonon, four-phonon and isotope scattering, and wave-like tunnelling between branches, on forces from r²SCAN", "program": "The DFT code, phono3py 4.13 and FourPhonon 1.3, with our own scripts for the force constants", "known_error": "In our test of r²SCAN near 300 K on 44 crystals that are bonded in three dimensions, it lay typically 13% above single crystals' measured values and 50% above polycrystals', and one in ten was off by a factor of 2."}, "notes": ["The conductivity is a mean over directions, for the perfect lattice as it is at 0 K, whether or not that survives to this temperature.", "The force constants were fitted to the forces in 50 randomly displaced supercells, with Born charges found by perturbation theory with r²SCAN.", "The strongest bonds set the cubic forces' share, which says little of a loosely held atom.", "The carriers' medians are weighted by the heat that each mode carries, and that of the free path needn't be the product of the other two. These medians follow whichever modes still carry the heat, so more scattering can raise them.", "Branches are counted from the lowest at each wavevector.", "The phonons' mesh has 189 wavevectors, and a listed mode's share of the heat is that of all its equivalent wavevectors together. The modes nearest Γ also stand for the longer waves that the mesh misses, so their shares, and those of the lowest frequencies, depend on the mesh. The four-phonon rates are sampled at random, so the lifetime and share of a mode that is scattered mostly that way can be far off.", "Tunnelling between branches is in the conductivity, and is left out of the shares of the heat and of the medians. Tunnelling isn't calculated again for any figure in grains, with one isotope or without four-phonon scattering.", "The grains' walls are taken to scatter every phonon.", "Wavevectors q are in the reciprocal axes of the conventional cell.", "The remaining notes are on the crystal's structure and ground state.", "The measured crystal that matches it was made under high pressure, and may be only metastable at normal pressure.", "A real form can lie above another if it is made at high pressure or temperature. DFT can also misrank two forms, as r²SCAN puts rutile above anatase, and hcp Co above bcc.", "The gap in r²SCAN is typically 20 to 30% too narrow, by our tests."], "caution": "The crystal's structure or ground state is in some doubt; see the notes after the results.", "structure": {"cell": {"a": 10.279, "b": 6.657, "c": 5.064}, "sites": [["Zn", "8d", 0.156, 0.0004, 0.1755], ["Si", "4c", 0.4079, 0.25, 0.1767], ["O", "4c", 0.0606, 0.25, 0.2383], ["O", "4c", 0.3878, 0.25, 0.8567], ["O", "8d", 0.1629, 0.5497, 0.795]], "relaxed_in": "r²SCAN", "starting_structure": "a measured one from the Crystallography Open Database"}, "values": {"conductivity_W_per_m_K": 5.1, "conductivity_by_axis_W_per_m_K": {"a": 4.1, "b": 5.5, "c": 5.7}, "isotopically_pure_conductivity_W_per_m_K": 5.2, "conductivity_in_100_nm_grains_W_per_m_K": 3.4, "lattice_thermal_diffusivity_mm2_per_s": 1.7, "isochoric_heat_capacity_MJ_per_m3_K": 2.99, "heat_carriers": {"median_free_path_nm": 46, "median_speed_km_per_s": 2.8, "median_lifetime_ps": 16, "percent_of_heat_capacity_that_carries_half_the_heat": 0.62}, "frequency_below_which_heat_is_carried_cm-1": {"50%": 51, "90%": 115}, "percent_of_heat_by_frequency_cm-1": {"0 to 40": 29, "40 to 60": 31, "60 to 80": 17, "80 to 100": 11, "100 to 120": 4, "120 to 140": 3, "140 to 160": 2, "160 to 180": 1, "over 180": 4}, "percent_of_heat_by_branch": {"1": 31, "2": 31, "3": 13, "4": 4, "5": 4, "6": 2, "7 to 84": 14}, "modes_that_carry_the_most_heat": [{"branch": 2, "at": "q = (0, 1/7, 1/9)", "equivalent_wavevectors": 4, "frequency_cm-1": 31, "speed_km_per_s": 3.0, "lifetime_ps": 60, "percent_of_heat": 4.0}, {"branch": 1, "at": "q = (1/3, 1/7, 1/9)", "equivalent_wavevectors": 8, "frequency_cm-1": 42, "speed_km_per_s": 2.9, "lifetime_ps": 28, "percent_of_heat": 3.8}, {"branch": 2, "at": "q = (0, 0, 1/9)", "equivalent_wavevectors": 2, "frequency_cm-1": 23, "speed_km_per_s": 3.0, "lifetime_ps": 94, "percent_of_heat": 3.4}, {"branch": 3, "at": "q = (0, 0, 1/9)", "equivalent_wavevectors": 2, "frequency_cm-1": 41, "speed_km_per_s": 5.8, "lifetime_ps": 25, "percent_of_heat": 3.3}, {"branch": 1, "at": "q = (0, 1/7, 0)", "equivalent_wavevectors": 2, "frequency_cm-1": 23, "speed_km_per_s": 3.1, "lifetime_ps": 86, "percent_of_heat": 3.3}, {"branch": 2, "at": "q = (0, 1/7, 0)", "equivalent_wavevectors": 2, "frequency_cm-1": 23, "speed_km_per_s": 3.2, "lifetime_ps": 79, "percent_of_heat": 3.2}, {"branch": 2, "at": "q = (1/3, 0, 0)", "equivalent_wavevectors": 2, "frequency_cm-1": 34, "speed_km_per_s": 3.1, "lifetime_ps": 39, "percent_of_heat": 2.5}, {"branch": 1, "at": "q = (0, 1/7, 1/9)", "equivalent_wavevectors": 4, "frequency_cm-1": 29, "speed_km_per_s": 2.8, "lifetime_ps": 40, "percent_of_heat": 2.4}], "heat_capacity_weighted_anharmonic_linewidth_percent_of_frequency": 2.9, "cubic_forces_at_classical_thermal_displacements_percent_of_harmonic": 21, "four_phonon_percent_of_heat_carrying_phonons_scattering": 18, "tunnelling_percent_of_conductivity": 7}, "ground_state": {"method": "r²SCAN", "program": "dft", "energy_above_hull_meV_per_atom": 14, "magnetic_order": "none"}, "notes_on_the_results": {"notes": ["The conductivity would be 22% higher without four-phonon scattering, and unchanged in the relaxation-time approximation.", "Our own correction for the longest sound waves, which phono3py's mesh samples poorly, gives 15% of the conductivity.", "A separate calculation of its harmonic spectrum, by frozen waves, found no imaginary mode at its own wavevectors.", "The remaining notes are on the crystal's structure and ground state.", "The crystal lies 14 meV per atom above another structure of this formula, a measured one (COD 9007627) in space group R-3."]}, "run_times": {"this_property": ["Drawing of randomly displaced supercells: 2 s on 4 vCPUs (AMD EPYC).", "r²SCAN single point, 54 runs: from 7 s (84 atoms, 3 k-points) to 22 s (140 atoms, 6 k-points) on 16 vCPUs (AMD EPYC), summing to 12 min.", "r²SCAN DFPT permittivity and Born charges with their ground state (28 atoms, 36 k-points, further k-points of its own for the field's response): 27 s on 16 vCPUs (AMD EPYC).", "phono3py and FourPhonon, phonon Boltzmann transport with three-phonon scattering and randomly sampled four-phonon processes, after a fit of force constants to given forces (28 atoms, 189 three-phonon q-points): 8.0 min on 16 vCPUs (AMD EPYC).", "Together these used 5.4 vCPU-hours."]}}